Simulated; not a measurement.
{"formula": "Mg6Pt2Ga", "space_group": "Immm", "property": "electric field gradients and quadrupole couplings", "method": {"name": "r²SCAN", "program": "dft", "known_error": "These runs use's own PAW data, which differ from the ground state's."}, "notes": ["The gradients are for atoms at rest. Vzz is the tensor's principal value of largest size. A coupling is the size of eQVzz/h, for the isotope's tabulated quadrupole moment Q (Stone, IAEA, INDC(NDS)-0833, 2021). A site's number counts its element's sites in the structure's order.", "Spin–orbit coupling is left out, which can move the gradients at and beside Pt. In our tests it moved some heavy elements' by next to nothing, and Bi's in Bi₂Se₃ by over half."], "caution": "Some of these results are doubtful; see the notes after them.", "values": {"sites": {"Mg1": {"Vzz_1e21_V_per_m2": -0.69, "asymmetry": 0.39, "isotope": "25Mg", "quadrupole_coupling_size_MHz": 3.32, "highest_NQR_line_MHz": 0.969}, "Mg2": {"Vzz_1e21_V_per_m2": 1.94, "asymmetry": 0.24, "isotope": "25Mg", "quadrupole_coupling_size_MHz": 9.35, "highest_NQR_line_MHz": 2.77}, "Mg3": {"Vzz_1e21_V_per_m2": -2.68, "asymmetry": 0.17, "isotope": "25Mg", "quadrupole_coupling_size_MHz": 12.9, "highest_NQR_line_MHz": 3.84}, "Pt1": {"Vzz_1e21_V_per_m2": 13.5, "asymmetry": 0.61, "Vzz_axis": "along c"}, "Pt2": {"Vzz_1e21_V_per_m2": -7.9, "asymmetry": 0.35, "Vzz_axis": "along c (towards a neighbouring Pt)"}, "Ga1": {"Vzz_1e21_V_per_m2": -15.6, "asymmetry": 0.34, "isotope": "69Ga", "quadrupole_coupling_size_MHz": 64.7, "highest_NQR_line_MHz": 33.0}, "Ga2": {"Vzz_1e21_V_per_m2": 1.64, "asymmetry": 0.9, "isotope": "69Ga", "quadrupole_coupling_size_MHz": 6.79, "highest_NQR_line_MHz": 3.83}}}, "structure": {"cell": {"a": 8.222, "b": 8.569, "c": 10.043}, "sites": [["Mg", "8l", 0, 0.1857, 0.1528], ["Mg", "8m", 0.3014, 0, 0.2504], ["Mg", "8n", 0.3108, 0.3009, 0], ["Pt", "4e", 0.1992, 0, 0], ["Pt", "4i", 0, 0, 0.3603], ["Ga", "2b", 0, 0.5, 0.5], ["Ga", "2d", 0.5, 0, 0.5]], "relaxed_in": "r²SCAN", "starting_structure": "a guess, made by putting other elements into a known structure and scaling its cell"}, "ground_state": {"method": "r²SCAN", "program": "dft", "energy_above_hull_meV_per_atom": 80, "magnetic_order": "none"}, "notes_on_the_results": {"notes": ["At Pt2, a coarser mesh of k-points changes the gradient by 8%.", "By Löwdin's projections in the DFT code, Pt1's d orbitals hold 9.43 electrons, and dxy + dx²−y² − (dxz + dyz)/2 − dz² is −0.10, with z along the axis of Vzz; Pt2's d orbitals hold 9.55 electrons, and dxy + dx²−y² − (dxz + dyz)/2 − dz² is +0.04, with z along the axis of Vzz. These counts move charge from anions to cations, so they compare only between sites with like neighbours, and to about 0.03 electron. A positive imbalance makes Vzz more positive, but uneven p orbitals, which aren't counted, often outweigh it.", "The gradient at Pt1 and Pt2 is what is left of large parts that cancel.", "At Mg1, Mg2, Mg3, Ga1 and Ga2, a coarser mesh of k-points may change the gradient by up to a quarter, or by 0.04 × 10²¹ V/m² where it is small.", "We haven't compared a gradient at Pt1 and Pt2 with measurement, so the known error doesn't cover it.", "Where the asymmetry is near 1, Vzz's sign and axis say little."]}, "run_times": {"this_property": ["r²SCAN single point with electric field gradients (18 atoms, 8×8×8 k-mesh): 1.9 min on 4 vCPUs (Intel Xeon).", "r²SCAN single point with electric field gradients on a coarser k-mesh as a check (18 atoms, 288 k-points): 2.4 min on 4 vCPUs (Intel Xeon).", "r²SCAN single point (18 atoms, 288 k-points): 27 s on 16 vCPUs (Intel Xeon).", "Together these used 24 vCPU-minutes."]}}